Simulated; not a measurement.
{"formula": "CsYTe3O8", "space_group": "R-3", "property": "orbital make-up of the electronic states", "method": {"name": "r²SCAN, with Löwdin's projections of the states", "program": "our DFT code", "known_error": "In our tests on 61 crystals, our DFT code and VASP agreed within 0.05 eV on a centre and 1 point on a share nine times in ten, but another choice of orbitals often changes a share by 10 to 60% of itself, and typically moves a centre by 0.1 eV, or by 0.3 for an early metal's d and 0.7 for a metal's p."}, "notes": ["Our DFT code projects the states on free atoms' orbitals, made orthogonal by Löwdin's method, and our own script averages over energy, so counts and shares are approximate.", "A shell's centre is the mean energy of the middle 80% of its filled states, over all its element's atoms, and its marks are the means around their 10% and 90% points. Its count includes its share of the bonds, so a formally empty shell has one too.", "What a shell has below the lowest energy that is counted, as in the 2s bands of N, O and F, is left out, so its count can be short.", "Energies are from the valence-band top, and states are counted down to −12 eV, or −17 for Cs 5p and Te 5s. A shell may have gaps between its marks, so its centre is a mean and needn't be a level. Weight in a distant band can pull a mark far out, and the centre too.", "The shares of the highest filled and the lowest empty state are means over any states that are degenerate with them. Those within 0.3 eV can differ, since a flatter band nearby can outweigh that state.", "The rest of the states lies in shells that aren't named, such as most elements' outer s, or in no orbital, as between the atoms. Most metals' empty p shells aren't projected on, so their neighbours' counts and shares take in part of that weight.", "The empty d shell of Cs isn't projected on, so the other atoms' shares take in part of that weight.", "The d shell of Y is wide enough to take in part of the neighbours' states, so its weight in the filled states can be too high.", "These states are calculated without spin–orbit coupling, which would split Cs 5p and Te 5p.", "The remaining notes are on the crystal's structure and ground state.", "The gap in r²SCAN is typically 20 to 30% too narrow, by our tests."], "structure": {"cell": {"a": 7.341, "c": 29.149}, "sites": [["Cs", "6c", 0, 0, 0.1422], ["Y", "3a", 0, 0, 0], ["Y", "3b", 0, 0, 0.5], ["Te", "18f", 0.0011, 0.4972, 0.9402], ["O", "6c", 0, 0, 0.261], ["O", "6c", 0, 0, 0.383], ["O", "18f", 0.0062, 0.2486, 0.9515], ["O", "18f", 0.0413, 0.5244, 0.1227]], "relaxed_in": "r²SCAN", "starting_structure": "a measured one from the Crystallography Open Database"}, "values": {"filled_shells": {"Cs 5p": {"electrons_per_atom": 6.0, "centre_eV": -6.37, "lower_mark_eV": -6.6, "upper_mark_eV": -5.6}, "Y 4d": {"electrons_per_atom": 1.2, "centre_eV": -3.1, "lower_mark_eV": -6.2, "upper_mark_eV": -1.2}, "Te 5s": {"electrons_per_atom": 1.3, "centre_eV": -7.94, "lower_mark_eV": -10.2, "upper_mark_eV": -0.4}, "Te 5p": {"electrons_per_atom": 1.9, "centre_eV": -4.2, "lower_mark_eV": -6.4, "upper_mark_eV": -0.9}, "O 2p": {"electrons_per_atom": 5.0, "centre_eV": -2.43, "lower_mark_eV": -5.7, "upper_mark_eV": -0.7}}, "shares_within_0.3_eV_of_the_valence_band_top_percent": {"O 2p": 66, "Te 5s": 15, "Te 5p": 15, "Y 4d": 1, "the rest": 3}, "shares_within_0.3_eV_of_the_conduction_band_bottom_percent": {"Te 5p": 55, "O 2p": 22, "Y 4d": 4, "Te 5s": 2, "the rest": 16}, "shares_of_the_highest_filled_state_percent": {"O 2p": 69, "Te 5s": 15, "Te 5p": 12, "the rest": 3}, "shares_of_the_lowest_empty_state_percent": {"Te 5p": 57, "O 2p": 20, "Y 4d": 4, "Te 5s": 2, "the rest": 17}}, "ground_state": {"method": "r²SCAN", "program": "our DFT code", "energy_above_hull_meV_per_atom": 0, "magnetic_order": "none"}, "notes_on_the_results": {"notes": ["The highest energy at which Cs 5p holds most of the states is −6.25 eV, and the next band begins 0.15 eV above that."]}, "run_times": {"this_property": ["Our DFT code, r²SCAN single point with density of states (26 atoms, 4×4×4 k-mesh, 9×9×9 k-mesh for the density of states): 70 s on 16 vCPUs (AMD EPYC)."]}}